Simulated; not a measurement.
{"material": "A free film of rutile (P4₂/mnm) SnO2 with (100) faces, 2 layers of cations thick, at its crystal's own lattice, bare", "series": ["A free film of rutile (P4₂/mnm) SnO2 with (100) faces, at its crystal's own lattice, bare. What changes is the thickness.", "A free film of a compound in the phase rutile (P4₂/mnm) with (100) faces, 2 layers of cations thick, at its crystal's own lattice, bare. What changes is the compound."], "method": "Plane-wave PAW DFT in VASP 6.6.1, with static nuclei and a 600 eV cutoff, on a neutral periodic film of Sn2O4 with 14 Å of vacuum and a dipole correction. It was cut from the crystal's r²SCAN+rVV10 structure (indexed on a cell of 4.748, 4.748 and 3.201 Å at 90.0°, 90.0° and 90.0°), with a face of 3.201 × 4.748 Å at 90.0°. Energies are on a 5×2 k-mesh that is shifted off Γ. Levels are on a 6×4 one with Γ, which can miss a band's edge, and so are HSE06's energies, as differences from r²SCAN+rVV10's. One-shot HSE06 is HSE06's energy and levels on r²SCAN+rVV10's orbitals, without self-consistency. There is no vibrational energy, substrate or electrode. The learned potential PET-MAD, with an electrostatic term of ours, relaxed 134 arrangements of a face on 1 cut between the layers of cations, with the inside held, and then 10 whole films. It also relaxed 2 starts made from the forms that like films take at another thickness or strain, in a smaller cell or in a like compound. With steps from PET-MAD, r²SCAN+rVV10 relaxed 2 structures, and this is the lowest that keeps the phase. The others ended -0.12 eV from it. No larger cell was searched, and no other phase unless this film or a like one fell into it. Every atom was free, with no symmetry. The other functionals' values are single points on that structure and on its crystal's. By our own marks, a film keeps its phase if at most a twentieth of its middle layers' bonds break, as few are new, and as vectors they lie within 0.35 Å of the crystal's on average. A bond that moves by over 1.2 Å counts as broken.", "known_errors": ["r²SCAN+rVV10's bare surface energies, as means over Wulff shapes, against 17 measured on oxides, nearly all by calorimetry on powders: 28% off on average (our mark is 25%), and 7 are too large in size; the changes between them are 79% off (mark 50%), and 37 of 49 go the right way. This missed our marks. The measurements disagree too: monoclinic ZrO2 has 3.45 J/m² by its heat of solution (Radha et al., 2009), and 1.93 by that of adsorbing water (Drazin and Castro, 2015).", "r²SCAN+rVV10's shifts of the outer atoms, against 18 from diffraction on TiO2, Al2O3, MgO and ZnO: 64% off on average (our mark is 40%), and 12 are too large in size; 16 of 18 have the right sign. This missed our marks.", "The crystals' ionisation energies in HSE06, one-shot or self-consistent, against 9 from photoemission on oxides and GaN: 7% off on average (our mark is 10%), and 3 are too large in size; the changes between them are 71% off (mark 50%), and 24 of 27 go the right way. This missed our marks.", "A search with twice the effort, from another seed, found a lower form, by over 0.02 J/m², in 0 of 40 bare films that keep their phase. The largest gain was 0.00 J/m², or 0% of their mean surface energy.", "The records give the forms so found, but a film with no such start may have missed as much.", "In PBEsol, Quantum ESPRESSO's energies for each area differ from VASP's by 1.1% on average, in 82 of our bare films.", "On average over the 16 of our bare SnO2 films that had both, one-shot HSE06 differs from self-consistent HSE06 by 1.1% in the energy for each area, +0.05 eV (+0.6%) in the ionisation energy and +0.01 eV (+0.5%) in the gap."], "doubts": ["Some of these results are doubtful; see the notes after them."], "thickness_at_the_crystal's_density_nm": 0.47, "r²SCAN+rVV10_phase": "Of the 6 bonds that its middle has as cut, it has broken 0, and it has made 0 new. As vectors they lie 0.32 Å from the crystal's. The coordination there is 4.8. So it keeps its phase. It is only metastable, as another film that was found lies 0.12 eV a cell (62 meV per cation) lower in r²SCAN+rVV10, at the same lattice. Of the 6 bonds that that one's middle has as cut, it has broken 0, and it has made 0 new. As vectors they lie 0.79 Å from the crystal's. The coordination there is 4.6. So it has left its phase, as it was cut.", "energies": {"about": "The film's energy over that of its crystal, for the area of its two faces, so it's their mean.", "surface_energy_J_per_m2": {"r²SCAN+rVV10": 1.648, "r²SCAN": 1.443, "PBEsol": 1.259, "LDA": 1.525, "one-shot HSE06": 1.332, "HSE06": 1.315, "spread_as_percent_of_the_main_value": 24}, "the_compound's_usual_phase": "rutile (P4₂/mnm)", "the_film's_energy_over_that_phase's_crystal_meV_per_cation": {"r²SCAN+rVV10": 1563.2, "r²SCAN": 1368.8, "PBEsol": 1194.4, "LDA": 1446.7, "one-shot HSE06": 1262.9, "HSE06": 1247.0}}, "r²SCAN+rVV10_stress": {"about": "The film's stress beyond its crystal's, as the mean of its two faces. It's positive where a face would shrink, and x is along the cell's first axis.", "surface_stress_N_per_m": {"xx": 4.86, "yy": -0.33, "xy": 0.0}}, "levels_eV": {"the_top's_vacuum_over_the_bottom's": {"r²SCAN+rVV10": 0.0, "r²SCAN": 0.0, "PBEsol": 0.0, "LDA": 0.0, "HSE06": 0.0}, "about_the_edges": "Against the vacuum beside each face. The film's own edges are its last filled and first empty levels, wherever in the film they lie. The crystal's edges are those of the bulk, placed by the mean potential at the middle layers' cations, so they leave out surface states and confinement.", "the_film's_own_edges": {"r²SCAN+rVV10": {"top": {"ionisation_energy": 8.37, "electron_affinity": 6.03}, "bottom": {"ionisation_energy": 8.37, "electron_affinity": 6.03}, "gap": 2.34}, "one-shot HSE06": {"top": {"ionisation_energy": 9.18, "electron_affinity": 5.83}, "bottom": {"ionisation_energy": 9.18, "electron_affinity": 5.83}, "gap": 3.36}, "HSE06": {"top": {"ionisation_energy": 9.16, "electron_affinity": 5.81}, "bottom": {"ionisation_energy": 9.16, "electron_affinity": 5.8}, "gap": 3.35}}, "the_crystal's_edges": {"r²SCAN+rVV10": {"top": {"ionisation_energy": 8.22, "electron_affinity": 6.44}, "bottom": {"ionisation_energy": 8.21, "electron_affinity": 6.44}, "gap": 1.78}, "one-shot HSE06": {"top": {"ionisation_energy": 9.07, "electron_affinity": 6.2}, "bottom": {"ionisation_energy": 9.07, "electron_affinity": 6.2}, "gap": 2.87}, "HSE06": {"top": {"ionisation_energy": 9.1, "electron_affinity": 6.22}, "bottom": {"ionisation_energy": 9.1, "electron_affinity": 6.22}, "gap": 2.88}}}, "r²SCAN+rVV10_structure": {"about": "Coordinations are Hoppe's effective ones, with their weighted bond lengths. An anion's charge is Bader's, with its hydrogens'. A face's anions are those down to 1.2 Å under its outer layer of cations.", "space_group_within_0.05_A": "Pmn2_1", "its_cut_leaves_two_like_faces": true, "the_crystal": {"coordination": 6.0, "bond_A": 2.061, "bader_charge_e": 2.6, "anions": ["4 O on 3 cations at 2.06 Å, -1.30 e"]}, "layers_of_cations_from_the_top": {"coordination": [4.8, 4.8], "bond_A": [2.047, 2.047], "bader_charge_e": [2.44, 2.44]}, "spacings_between_them_A": [2.408], "their_changes_from_the_crystal's_percent": [1.4], "each_face's_anions_and_any_foreign_ones_inside": {"top": ["1 O on 2 cations at 2.00 Å, -1.16 e", "1 O on 3 cations at 2.10 Å, -1.28 e"], "bottom": ["1 O on 2 cations at 2.00 Å, -1.16 e", "1 O on 3 cations at 2.10 Å, -1.28 e"]}, "cell_A": [[3.201, 0.0, 0.0], [0.0, 4.748, 0.0], [0.0, 0.0, 18.4]], "fractional_positions": {"O": "0.0092 0.3351 0.6199; 0.0091 0.7253 0.5238; 0.5091 0.2252 0.4762; 0.5091 0.8351 0.3801", "Sn": "0.5091 0.4729 0.5654; 0.0091 0.9730 0.4346"}}, "notes_on_the_results": {"doubts": ["No barrier towards the lower film was calculated, so this one may only rest on a shoulder on the way there."]}, "run_times": ["a crystal's r²SCAN+rVV10 relaxation in VASP, with steps from PET-MAD, 2 runs (6 to 12 atoms): 398 to 861 s each on 16 vCPUs (AMD EPYC).", "a search of the faces with the learned potential PET-MAD, 2 runs (6 atoms): 62 to 64 s each on 16 vCPUs (AMD EPYC, Intel Xeon).", "a film's r²SCAN+rVV10 relaxation in VASP, with steps from PET-MAD, 2 runs (6 atoms): 139 to 162 s each on 8 vCPUs (AMD EPYC, Intel Xeon).", "relaxations with the learned potential PET-MAD (6 atoms): 20 s on 8 vCPUs (AMD EPYC).", "a film's single points in VASP, in r²SCAN+rVV10, r²SCAN, PBEsol and the LDA, with Bader's charges by critic2 (6 atoms): 297 s on 8 vCPUs (Intel Xeon).", "a film's one-shot HSE06 single point in VASP, after one in r²SCAN+rVV10 (6 atoms): 165 s on 8 vCPUs (Intel Xeon).", "a film's HSE06 single point in VASP, after one in r²SCAN+rVV10 (6 atoms): 942 s on 16 vCPUs (Intel Xeon).", "a crystal's single points in VASP, in r²SCAN+rVV10, r²SCAN, PBEsol and the LDA, with Bader's charges by critic2 (6 atoms): 162 s on 8 vCPUs (AMD EPYC).", "a crystal's one-shot HSE06 single point in VASP, after one in r²SCAN+rVV10, 2 runs (6 atoms): 343 to 353 s each on 16 vCPUs (AMD EPYC).", "a crystal's HSE06 single point in VASP, after one in r²SCAN+rVV10, 2 runs (6 atoms): 7,764 to 9,553 s each on 32 vCPUs (AMD EPYC).", "a crystal's single points in VASP, in r²SCAN+rVV10, r²SCAN, PBEsol and the LDA, with Bader's charges by critic2 (6 atoms): 265 s on 16 vCPUs (Intel Xeon)."]}